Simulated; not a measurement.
{"formula": "VGe", "space_group": "Cmcm", "property": "altermagnetism and spin splitting", "method": {"name": "r²SCAN", "program": "dft", "known_error": "Its classing of a given order agreed with a second analysis for all 137 antiferromagnets in our tests, so it is as sure as the calculated order and structure."}, "notes": ["In the calculated order, spins are opposed in all of the V1–V2 pairs at 2.77 Å and in all of the V2–V2 pairs at 2.97 Å. An element's sites are numbered as they come in the structure. The real crystal's pattern can be another.", "The remaining notes are on the crystal's structure and ground state.", "r²SCAN can give a metal moments that are too large, or that the real one lacks, and can choose the wrong order."], "caution": "The crystal's structure or ground state is in some doubt; see the notes after the results.", "structure": {"cell": {"a": 3.28, "b": 9.026, "c": 11.976}, "sites": [["V", "4c", 0, 0.1042, 0.25], ["V", "8f", 0, 0.4346, 0.114], ["Ge", "4c", 0, 0.8163, 0.25], ["Ge", "8f", 0, 0.1448, 0.0442]], "relaxed_in": "r²SCAN", "starting_structure": "a calculated one from the Alexandria database"}, "values": {"is_altermagnet": false, "largest_spin_moment_within_a_sphere_μB": 1.05}, "ground_state": {"method": "r²SCAN", "program": "dft", "energy_above_hull_meV_per_atom": 95, "magnetic_order": "antiferromagnetic"}, "notes_on_the_results": {"notes": ["It isn't an altermagnet, since a translation takes one spin's atoms to the other's, which makes the two spins' bands the same at every k-point. None of the orders that were searched is one.", "The remaining notes are on the crystal's structure and ground state.", "Another structure of this formula, one built by analogy with a form of MnGe, in space group P2_13, lies 20 meV per atom below the crystal."]}}